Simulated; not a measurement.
{"series": "Ions by the loss of NtBu from Nb(NtBu)X, in the gas", "what_changes": "the ligand X", "about": "These values are gathered from the members' own records, and the series may have further members that aren't given here. A pair of members is compared in the methods that have both. The methods disagree on it if two put it in opposite orders, each by more than any stated margin, and it's otherwise too close to tell if one is within that margin. Signs are counted likewise. A percentage is null where the mean size is within the margin. Agreement between methods doesn't show that they're right.", "quantities": [{"quantity": "the threshold at 0 K of dissociative attachment, with the electron on what is lost, in eV", "methods_and_checks": ["A threshold is the least energy that an electron has to bring for the parts at rest, with no barrier or resonance calculated, and a negative one means that the step gives out energy. Single points in PySCF, in a triple-zeta basis with diffuse functions (quadruple zeta for CCSD(T)), on ωB97X-D3(BJ) structures, with a shared spin–orbit shift and, unless the value is vertical, zero-point energy. A member may never have been made. Each ion has the lowest form that any start reached. Other isomers weren't searched for, and may lie lower. Thresholds of attachment aren't checked against measurements."], "members": [{"member": "e⁻ + Nb(NtBu)H → NbH + NtBu⁻ (X = H)", "note": "ωB97M-V is 0.38 eV from CCSD(T) for this value, so the main value is unsure.", "ωB97M-V": 4.99, "PBE0-D3(BJ)": 5.03, "r²SCAN-D4": 4.96, "B2GP-PLYP-D3(BJ)": 5.5, "CCSD(T)": 5.37}, {"member": "e⁻ + Nb(NtBu)F → NbF + NtBu⁻ (X = F)", "note": "ωB97M-V is 0.39 eV from CCSD(T) for this value, so the main value is unsure.", "ωB97M-V": 4.94, "PBE0-D3(BJ)": 5.0, "r²SCAN-D4": 4.95, "B2GP-PLYP-D3(BJ)": 5.49, "CCSD(T)": 5.33}, {"member": "e⁻ + Nb(NtBu)Cl → NbCl + NtBu⁻ (X = Cl)", "note": "ωB97M-V is 0.41 eV from CCSD(T) for this value, so the main value is unsure.", "ωB97M-V": 5.03, "PBE0-D3(BJ)": 5.07, "r²SCAN-D4": 5.02, "B2GP-PLYP-D3(BJ)": 5.58, "CCSD(T)": 5.44}, {"member": "e⁻ + Nb(NtBu)Br → NbBr + NtBu⁻ (X = Br)", "note": "ωB97M-V is 0.42 eV from CCSD(T) for this value, so the main value is unsure.", "ωB97M-V": 5.03, "PBE0-D3(BJ)": 5.07, "r²SCAN-D4": 5.01, "B2GP-PLYP-D3(BJ)": 5.57, "CCSD(T)": 5.45}, {"member": "e⁻ + Nb(NtBu)(NEt2) → Nb(NEt2) + NtBu⁻ (X = NEt2, diethylamido)", "note": "The singlet of Nb(NtBu)(NEt2) lies too close to its triplet to be sure of its spin.", "ωB97M-V": 4.78, "PBE0-D3(BJ)": 4.72, "r²SCAN-D4": 4.66, "B2GP-PLYP-D3(BJ)": 5.25}, {"member": "e⁻ + Nb(NtBu)(OH) → Nb(OH) + NtBu⁻ (X = OH, hydroxo)", "note": "ωB97M-V is 0.38 eV from CCSD(T) for this value, so the main value is unsure. The singlet of Nb(NtBu)(OH) lies too close to its triplet to be sure of its spin.", "ωB97M-V": 4.94, "PBE0-D3(BJ)": 4.94, "r²SCAN-D4": 4.89, "B2GP-PLYP-D3(BJ)": 5.47, "CCSD(T)": 5.32}], "agreement": {"margin": 0.05, "all methods": {"on_each_member's_sign": {"agree": 6, "disagree": 0}, "on_each_pair's_order": {"agree": 9, "disagree": 0, "too_close_to_tell": 6}}, "PBE0-D3(BJ) against ωB97M-V": {"on_each_member's_sign": {"agree": 6, "disagree": 0}, "on_each_pair's_order": {"agree": 9, "disagree": 0, "too_close_to_tell": 6}, "mean_difference": 0.02, "mean_absolute_difference_as_percent_of_the_mean_size": 0.8, "mean_absolute_difference_in_changes_between_members_as_percent_of_their_mean_size": 45.9}, "r²SCAN-D4 against ωB97M-V": {"on_each_member's_sign": {"agree": 6, "disagree": 0}, "on_each_pair's_order": {"agree": 9, "disagree": 0, "too_close_to_tell": 6}, "mean_difference": -0.0367, "mean_absolute_difference_as_percent_of_the_mean_size": 0.8, "mean_absolute_difference_in_changes_between_members_as_percent_of_their_mean_size": 49.7}, "B2GP-PLYP-D3(BJ) against ωB97M-V": {"on_each_member's_sign": {"agree": 6, "disagree": 0}, "on_each_pair's_order": {"agree": 9, "disagree": 0, "too_close_to_tell": 6}, "mean_difference": 0.525, "mean_absolute_difference_as_percent_of_the_mean_size": 10.6, "mean_absolute_difference_in_changes_between_members_as_percent_of_their_mean_size": 33.8}, "CCSD(T) against ωB97M-V": {"on_each_member's_sign": {"agree": 5, "disagree": 0}, "on_each_pair's_order": {"agree": 4, "disagree": 0, "too_close_to_tell": 6}, "mean_difference": 0.396, "mean_absolute_difference_as_percent_of_the_mean_size": 7.9, "mean_absolute_difference_in_changes_between_members_as_percent_of_their_mean_size": 40.7}}}, {"quantity": "the threshold at 0 K of dissociative ionisation, in eV", "methods_and_checks": ["A threshold is the least energy that an electron has to bring for the parts at rest, with no barrier or resonance calculated, and a negative one means that the step gives out energy. Single points in PySCF, in a triple-zeta basis with diffuse functions (quadruple zeta for CCSD(T)), on ωB97X-D3(BJ) structures, with a shared spin–orbit shift and, unless the value is vertical, zero-point energy. A member may never have been made. Each ion has the lowest form that any start reached. Other isomers weren't searched for, and may lie lower. The check that follows covers only the members that are marked as within it. On 16 measured thresholds of dissociative ionisation (of halomethanes, three hydrides and three carbonyls), ωB97M-V is off by a mean of 0.25 eV (2.1%), which passes the limit of 3% that was set beforehand, as do its trends."], "members": [{"member": "e⁻ + Nb(NtBu)H → NbH⁺ + NtBu + 2 e⁻ (X = H)", "note": "ωB97M-V is 0.55 eV from CCSD(T) for this value, so the main value is unsure. CCSD(T) is unsure, since its triples move it by 0.73 eV for this value.", "ωB97M-V": 12.19, "PBE0-D3(BJ)": 12.37, "r²SCAN-D4": 12.51, "B2GP-PLYP-D3(BJ)": 12.72, "CCSD(T)": 12.74}, {"member": "e⁻ + Nb(NtBu)F → NbF⁺ + NtBu + 2 e⁻ (X = F)", "note": "ωB97M-V is 0.62 eV from CCSD(T) for this value, so the main value is unsure. CCSD(T) is unsure, since its triples move it by 0.64 eV for this value. Its own record has more doubts.", "ωB97M-V": 12.42, "PBE0-D3(BJ)": 12.58, "r²SCAN-D4": 12.65, "B2GP-PLYP-D3(BJ)": 13.02, "CCSD(T)": 13.04}, {"member": "e⁻ + Nb(NtBu)Cl → NbCl⁺ + NtBu + 2 e⁻ (X = Cl)", "note": "ωB97M-V is 0.43 eV from CCSD(T) for this value, so the main value is unsure.", "ωB97M-V": 12.47, "PBE0-D3(BJ)": 12.53, "r²SCAN-D4": 12.6, "B2GP-PLYP-D3(BJ)": 12.93, "CCSD(T)": 12.9}, {"member": "e⁻ + Nb(NtBu)Br → NbBr⁺ + NtBu + 2 e⁻ (X = Br)", "note": "ωB97M-V is 0.42 eV from CCSD(T) for this value, so the main value is unsure.", "ωB97M-V": 12.43, "PBE0-D3(BJ)": 12.45, "r²SCAN-D4": 12.51, "B2GP-PLYP-D3(BJ)": 12.85, "CCSD(T)": 12.85}, {"member": "e⁻ + Nb(NtBu)(NEt2) → Nb(NEt2)⁺ (rearranged) + NtBu + 2 e⁻ (X = NEt2, diethylamido)", "note": "Nb(NEt2)⁺ has 2 new Nb–C contacts at a bonding distance (2.71, 2.73 Å). So this value isn't comparable with an intact ion's. The singlet of Nb(NtBu)(NEt2) lies too close to its triplet to be sure of its spin.", "ωB97M-V": 10.62, "PBE0-D3(BJ)": 10.6, "r²SCAN-D4": 10.7, "B2GP-PLYP-D3(BJ)": 11.07}, {"member": "e⁻ + Nb(NtBu)(OH) → Nb(OH)⁺ + NtBu + 2 e⁻ (X = OH, hydroxo)", "note": "ωB97M-V is 0.43 eV from CCSD(T) for this value, so the main value is unsure. The singlet of Nb(NtBu)(OH) lies too close to its triplet to be sure of its spin.", "ωB97M-V": 11.69, "PBE0-D3(BJ)": 11.75, "r²SCAN-D4": 11.83, "B2GP-PLYP-D3(BJ)": 12.14, "CCSD(T)": 12.12}], "agreement": {"margin": 0.05, "all methods": {"on_each_member's_sign": {"agree": 6, "disagree": 0}, "on_each_pair's_order": {"agree": 11, "disagree": 0, "too_close_to_tell": 4}}, "PBE0-D3(BJ) against ωB97M-V": {"on_each_member's_sign": {"agree": 6, "disagree": 0}, "on_each_pair's_order": {"agree": 12, "disagree": 0, "too_close_to_tell": 3}, "mean_difference": 0.0767, "mean_absolute_difference_as_percent_of_the_mean_size": 0.7, "mean_absolute_difference_in_changes_between_members_as_percent_of_their_mean_size": 12.1}, "r²SCAN-D4 against ωB97M-V": {"on_each_member's_sign": {"agree": 6, "disagree": 0}, "on_each_pair's_order": {"agree": 11, "disagree": 0, "too_close_to_tell": 4}, "mean_difference": 0.163, "mean_absolute_difference_as_percent_of_the_mean_size": 1.4, "mean_absolute_difference_in_changes_between_members_as_percent_of_their_mean_size": 14.2}, "B2GP-PLYP-D3(BJ) against ωB97M-V": {"on_each_member's_sign": {"agree": 6, "disagree": 0}, "on_each_pair's_order": {"agree": 12, "disagree": 0, "too_close_to_tell": 3}, "mean_difference": 0.485, "mean_absolute_difference_as_percent_of_the_mean_size": 4.1, "mean_absolute_difference_in_changes_between_members_as_percent_of_their_mean_size": 9.8}, "CCSD(T) against ωB97M-V": {"on_each_member's_sign": {"agree": 5, "disagree": 0}, "on_each_pair's_order": {"agree": 7, "disagree": 0, "too_close_to_tell": 3}, "mean_difference": 0.49, "mean_absolute_difference_as_percent_of_the_mean_size": 4.0, "mean_absolute_difference_in_changes_between_members_as_percent_of_their_mean_size": 28.9}}}, {"quantity": "the threshold at 0 K of dissociative attachment, with the electron on what remains, in eV", "methods_and_checks": ["A threshold is the least energy that an electron has to bring for the parts at rest, with no barrier or resonance calculated, and a negative one means that the step gives out energy. Single points in PySCF, in a triple-zeta basis with diffuse functions (quadruple zeta for CCSD(T)), on ωB97X-D3(BJ) structures, with a shared spin–orbit shift and, unless the value is vertical, zero-point energy. A member may never have been made. Each ion has the lowest form that any start reached. Other isomers weren't searched for, and may lie lower. Thresholds of attachment aren't checked against measurements."], "members": [{"member": "e⁻ + Nb(NtBu)H → NbH⁻ + NtBu (X = H)", "note": "The methods disagree on the spin of NbH⁻: the sextet is lower in PBE0-D3(BJ) and r²SCAN-D4, by up to 0.25 eV. The relaxed NbH⁻ is taken as the quartet in every method. In the reference determinant of B2GP-PLYP-D3(BJ), NbH⁻ is a mixture of spins (⟨S²⟩ is 4.09, against 3.75 for a pure quartet), which makes B2GP-PLYP-D3(BJ) less sure.", "ωB97M-V": 4.55, "PBE0-D3(BJ)": 4.7, "r²SCAN-D4": 4.72, "B2GP-PLYP-D3(BJ)": 5.13, "CCSD(T)": 4.86}, {"member": "e⁻ + Nb(NtBu)F → NbF⁻ + NtBu (X = F)", "note": "The methods disagree on the spin of NbF⁻: the sextet is lower in r²SCAN-D4, by up to 0.13 eV. The relaxed NbF⁻ is taken as the quartet in every method.", "ωB97M-V": 4.29, "PBE0-D3(BJ)": 4.47, "r²SCAN-D4": 4.55, "B2GP-PLYP-D3(BJ)": 4.87, "CCSD(T)": 4.6}, {"member": "e⁻ + Nb(NtBu)Cl → NbCl⁻ + NtBu (X = Cl)", "note": "ωB97M-V is 0.40 eV from CCSD(T) for this value, so the main value is unsure. CCSD(T) is unsure, since its triples move it by 0.60 eV for this value. Its own record has more doubts.", "ωB97M-V": 4.29, "PBE0-D3(BJ)": 4.16, "r²SCAN-D4": 4.14, "B2GP-PLYP-D3(BJ)": 4.86, "CCSD(T)": 4.69}, {"member": "e⁻ + Nb(NtBu)Br → NbBr⁻ + NtBu (X = Br)", "note": "ωB97M-V is 0.40 eV from CCSD(T) for this value, so the main value is unsure. CCSD(T) is unsure, since its triples move it by 0.62 eV for this value. Its own record has more doubts.", "ωB97M-V": 4.19, "PBE0-D3(BJ)": 4.07, "r²SCAN-D4": 4.04, "B2GP-PLYP-D3(BJ)": 4.76, "CCSD(T)": 4.59}, {"member": "e⁻ + Nb(NtBu)(NEt2) → Nb(NEt2)⁻ + NtBu (X = NEt2, diethylamido)", "note": "The singlet of Nb(NtBu)(NEt2) lies too close to its triplet to be sure of its spin. In the reference determinant of B2GP-PLYP-D3(BJ), Nb(NEt2)⁻ is a mixture of spins (⟨S²⟩ is 4.11, against 3.75 for a pure quartet), which makes B2GP-PLYP-D3(BJ) less sure.", "ωB97M-V": 4.46, "PBE0-D3(BJ)": 4.56, "r²SCAN-D4": 4.61, "B2GP-PLYP-D3(BJ)": 5.02}, {"member": "e⁻ + Nb(NtBu)(OH) → Nb(OH)⁻ + NtBu (X = OH, hydroxo)", "note": "The singlet of Nb(NtBu)(OH) lies too close to its triplet to be sure of its spin.", "ωB97M-V": 4.48, "PBE0-D3(BJ)": 4.6, "r²SCAN-D4": 4.66, "B2GP-PLYP-D3(BJ)": 5.04, "CCSD(T)": 4.77}], "agreement": {"margin": 0.05, "all methods": {"on_each_member's_sign": {"agree": 6, "disagree": 0}, "on_each_pair's_order": {"agree": 12, "disagree": 1, "too_close_to_tell": 2}}, "PBE0-D3(BJ) against ωB97M-V": {"on_each_member's_sign": {"agree": 6, "disagree": 0}, "on_each_pair's_order": {"agree": 13, "disagree": 0, "too_close_to_tell": 2}, "mean_difference": 0.05, "mean_absolute_difference_as_percent_of_the_mean_size": 3.0, "mean_absolute_difference_in_changes_between_members_as_percent_of_their_mean_size": 93.7}, "r²SCAN-D4 against ωB97M-V": {"on_each_member's_sign": {"agree": 6, "disagree": 0}, "on_each_pair's_order": {"agree": 13, "disagree": 0, "too_close_to_tell": 2}, "mean_difference": 0.0767, "mean_absolute_difference_as_percent_of_the_mean_size": 4.0, "mean_absolute_difference_in_changes_between_members_as_percent_of_their_mean_size": 120.5}, "B2GP-PLYP-D3(BJ) against ωB97M-V": {"on_each_member's_sign": {"agree": 6, "disagree": 0}, "on_each_pair's_order": {"agree": 13, "disagree": 0, "too_close_to_tell": 2}, "mean_difference": 0.57, "mean_absolute_difference_as_percent_of_the_mean_size": 13.0, "mean_absolute_difference_in_changes_between_members_as_percent_of_their_mean_size": 6.3}, "CCSD(T) against ωB97M-V": {"on_each_member's_sign": {"agree": 5, "disagree": 0}, "on_each_pair's_order": {"agree": 8, "disagree": 0, "too_close_to_tell": 2}, "mean_difference": 0.342, "mean_absolute_difference_as_percent_of_the_mean_size": 7.8, "mean_absolute_difference_in_changes_between_members_as_percent_of_their_mean_size": 34.1}}}]}